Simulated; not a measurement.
{"series": "Ions by the loss of Me from MH2Me2, in the gas", "what_changes": "the central atom, M", "about": "These values are gathered from the members' own records, and the series may have further members that aren't given here. A pair of members is compared in the methods that have both. The methods disagree on it if two put it in opposite orders, each by more than any stated margin, and it's otherwise too close to tell if one is within that margin. Signs are counted likewise. A percentage is null where the mean size is within the margin. Agreement between methods doesn't show that they're right.", "quantities": [{"quantity": "the threshold at 0 K of dissociative attachment, with the electron on what is lost, in eV", "methods_and_checks": ["A threshold is the least energy that an electron has to bring for the parts at rest, with no barrier or resonance calculated, and a negative one means that the step gives out energy. Single points in PySCF, in a triple-zeta basis with diffuse functions (quadruple zeta for CCSD(T)), on ωB97X-D3(BJ) structures, with a shared spin–orbit shift and, unless the value is vertical, zero-point energy. A member may never have been made. Each ion has the lowest form that any start reached. Other isomers weren't searched for, and may lie lower. Thresholds of attachment aren't checked against measurements."], "members": [{"member": "e⁻ + SiH2Me2 → SiH2Me + CH3⁻", "ωB97M-V": 3.84, "PBE0-D3(BJ)": 3.77, "r²SCAN-D4": 3.65, "B2GP-PLYP-D3(BJ)": 3.8, "CCSD(T)": 3.76}, {"member": "e⁻ + GeH2Me2 → GeH2Me + CH3⁻", "ωB97M-V": 3.3, "PBE0-D3(BJ)": 3.35, "r²SCAN-D4": 3.23, "B2GP-PLYP-D3(BJ)": 3.38, "CCSD(T)": 3.33}, {"member": "e⁻ + SnH2Me2 → SnH2Me + CH3⁻", "ωB97M-V": 2.9, "PBE0-D3(BJ)": 2.94, "r²SCAN-D4": 2.81, "B2GP-PLYP-D3(BJ)": 2.95, "CCSD(T)": 2.91}], "agreement": {"margin": 0.05, "all methods": {"on_each_member's_sign": {"agree": 3, "disagree": 0}, "on_each_pair's_order": {"agree": 3, "disagree": 0}}, "PBE0-D3(BJ) against ωB97M-V": {"on_each_member's_sign": {"agree": 3, "disagree": 0}, "on_each_pair's_order": {"agree": 3, "disagree": 0}, "mean_difference": 0.00667, "mean_absolute_difference_as_percent_of_the_mean_size": 1.6, "mean_absolute_difference_in_changes_between_members_as_percent_of_their_mean_size": 12.8}, "r²SCAN-D4 against ωB97M-V": {"on_each_member's_sign": {"agree": 3, "disagree": 0}, "on_each_pair's_order": {"agree": 3, "disagree": 0}, "mean_difference": -0.117, "mean_absolute_difference_as_percent_of_the_mean_size": 3.5, "mean_absolute_difference_in_changes_between_members_as_percent_of_their_mean_size": 12.8}, "B2GP-PLYP-D3(BJ) against ωB97M-V": {"on_each_member's_sign": {"agree": 3, "disagree": 0}, "on_each_pair's_order": {"agree": 3, "disagree": 0}, "mean_difference": 0.03, "mean_absolute_difference_as_percent_of_the_mean_size": 1.7, "mean_absolute_difference_in_changes_between_members_as_percent_of_their_mean_size": 12.8}, "CCSD(T) against ωB97M-V": {"on_each_member's_sign": {"agree": 3, "disagree": 0}, "on_each_pair's_order": {"agree": 3, "disagree": 0}, "mean_difference": -0.0133, "mean_absolute_difference_as_percent_of_the_mean_size": 1.2, "mean_absolute_difference_in_changes_between_members_as_percent_of_their_mean_size": 11.7}}}, {"quantity": "the threshold at 0 K of dissociative ionisation, in eV", "methods_and_checks": ["A threshold is the least energy that an electron has to bring for the parts at rest, with no barrier or resonance calculated, and a negative one means that the step gives out energy. Single points in PySCF, in a triple-zeta basis with diffuse functions (quadruple zeta for CCSD(T)), on ωB97X-D3(BJ) structures, with a shared spin–orbit shift and, unless the value is vertical, zero-point energy. A member may never have been made. Each ion has the lowest form that any start reached. Other isomers weren't searched for, and may lie lower. The check that follows covers only the members that are marked as within it. On 16 measured thresholds of dissociative ionisation (of halomethanes, three hydrides and three carbonyls), ωB97M-V is off by a mean of 0.25 eV (2.1%), which passes the limit of 3% that was set beforehand, as do its trends."], "members": [{"member": "e⁻ + SiH2Me2 → SiH2Me⁺ + CH3 + 2 e⁻", "ωB97M-V": 11.1, "PBE0-D3(BJ)": 11.12, "r²SCAN-D4": 11.03, "B2GP-PLYP-D3(BJ)": 11.02, "CCSD(T)": 11.17}, {"member": "e⁻ + GeH2Me2 → GeH2Me⁺ + CH3 + 2 e⁻", "ωB97M-V": 10.59, "PBE0-D3(BJ)": 10.59, "r²SCAN-D4": 10.54, "B2GP-PLYP-D3(BJ)": 10.58, "CCSD(T)": 10.7}, {"member": "e⁻ + SnH2Me2 → SnH2Me⁺ + CH3 + 2 e⁻", "ωB97M-V": 10.02, "PBE0-D3(BJ)": 9.97, "r²SCAN-D4": 9.89, "B2GP-PLYP-D3(BJ)": 9.97, "CCSD(T)": 10.09}], "agreement": {"margin": 0.05, "all methods": {"on_each_member's_sign": {"agree": 3, "disagree": 0}, "on_each_pair's_order": {"agree": 3, "disagree": 0}}, "PBE0-D3(BJ) against ωB97M-V": {"on_each_member's_sign": {"agree": 3, "disagree": 0}, "on_each_pair's_order": {"agree": 3, "disagree": 0}, "mean_difference": -0.01, "mean_absolute_difference_as_percent_of_the_mean_size": 0.2, "mean_absolute_difference_in_changes_between_members_as_percent_of_their_mean_size": 6.5}, "r²SCAN-D4 against ωB97M-V": {"on_each_member's_sign": {"agree": 3, "disagree": 0}, "on_each_pair's_order": {"agree": 3, "disagree": 0}, "mean_difference": -0.0833, "mean_absolute_difference_as_percent_of_the_mean_size": 0.8, "mean_absolute_difference_in_changes_between_members_as_percent_of_their_mean_size": 7.4}, "B2GP-PLYP-D3(BJ) against ωB97M-V": {"on_each_member's_sign": {"agree": 3, "disagree": 0}, "on_each_pair's_order": {"agree": 3, "disagree": 0}, "mean_difference": -0.0467, "mean_absolute_difference_as_percent_of_the_mean_size": 0.4, "mean_absolute_difference_in_changes_between_members_as_percent_of_their_mean_size": 6.5}, "CCSD(T) against ωB97M-V": {"on_each_member's_sign": {"agree": 3, "disagree": 0}, "on_each_pair's_order": {"agree": 3, "disagree": 0}, "mean_difference": 0.0833, "mean_absolute_difference_as_percent_of_the_mean_size": 0.8, "mean_absolute_difference_in_changes_between_members_as_percent_of_their_mean_size": 3.7}}}, {"quantity": "the threshold at 0 K of dissociative attachment, with the electron on what remains, in eV", "methods_and_checks": ["A threshold is the least energy that an electron has to bring for the parts at rest, with no barrier or resonance calculated, and a negative one means that the step gives out energy. Single points in PySCF, in a triple-zeta basis with diffuse functions (quadruple zeta for CCSD(T)), on ωB97X-D3(BJ) structures, with a shared spin–orbit shift and, unless the value is vertical, zero-point energy. A member may never have been made. Each ion has the lowest form that any start reached. Other isomers weren't searched for, and may lie lower. Thresholds of attachment aren't checked against measurements."], "members": [{"member": "e⁻ + SiH2Me2 → SiH2Me⁻ + CH3", "ωB97M-V": 2.72, "PBE0-D3(BJ)": 2.68, "r²SCAN-D4": 2.55, "B2GP-PLYP-D3(BJ)": 2.76, "CCSD(T)": 2.69}, {"member": "e⁻ + GeH2Me2 → GeH2Me⁻ + CH3", "ωB97M-V": 1.95, "PBE0-D3(BJ)": 1.95, "r²SCAN-D4": 1.76, "B2GP-PLYP-D3(BJ)": 2.01, "CCSD(T)": 1.98}, {"member": "e⁻ + SnH2Me2 → SnH2Me⁻ + CH3", "ωB97M-V": 1.25, "PBE0-D3(BJ)": 1.21, "r²SCAN-D4": 1.0, "B2GP-PLYP-D3(BJ)": 1.22, "CCSD(T)": 1.22}], "agreement": {"margin": 0.05, "all methods": {"on_each_member's_sign": {"agree": 3, "disagree": 0}, "on_each_pair's_order": {"agree": 3, "disagree": 0}}, "PBE0-D3(BJ) against ωB97M-V": {"on_each_member's_sign": {"agree": 3, "disagree": 0}, "on_each_pair's_order": {"agree": 3, "disagree": 0}, "mean_difference": -0.0267, "mean_absolute_difference_as_percent_of_the_mean_size": 1.4, "mean_absolute_difference_in_changes_between_members_as_percent_of_their_mean_size": 2.7}, "r²SCAN-D4 against ωB97M-V": {"on_each_member's_sign": {"agree": 3, "disagree": 0}, "on_each_pair's_order": {"agree": 3, "disagree": 0}, "mean_difference": -0.203, "mean_absolute_difference_as_percent_of_the_mean_size": 10.3, "mean_absolute_difference_in_changes_between_members_as_percent_of_their_mean_size": 5.4}, "B2GP-PLYP-D3(BJ) against ωB97M-V": {"on_each_member's_sign": {"agree": 3, "disagree": 0}, "on_each_pair's_order": {"agree": 3, "disagree": 0}, "mean_difference": 0.0233, "mean_absolute_difference_as_percent_of_the_mean_size": 2.2, "mean_absolute_difference_in_changes_between_members_as_percent_of_their_mean_size": 6.1}, "CCSD(T) against ωB97M-V": {"on_each_member's_sign": {"agree": 3, "disagree": 0}, "on_each_pair's_order": {"agree": 3, "disagree": 0}, "mean_difference": -0.01, "mean_absolute_difference_as_percent_of_the_mean_size": 1.5, "mean_absolute_difference_in_changes_between_members_as_percent_of_their_mean_size": 4.1}}}]}